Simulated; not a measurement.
{"title": "Diffusion of Mo through PtAl₂, by Al vacancies", "series": ["Guests in PtAl₂, on the Al site", "Mo in intermetallic compounds, on a host atom's site"], "method": "Plane-wave PAW DFT in our DFT code, in a neutral periodic cell of the ideal crystal, of fixed size, at 0 K, with no zero-point energy or spin–orbit coupling. The learned potential PET-OMat-S 1.0 proposed starting structures, and gives none of the values. r²SCAN relaxed them with quicker settings: a 2×2×2 k-mesh, a smearing of 0.2 eV, coarser grids, larger cores for a host's late metals, and plane waves that fade out around 390 eV. r²SCAN's energies are single points at those structures, on a 6×6×6 mesh (interpolated from a coarser one) with that cutoff at 570 eV and a search for lower electronic and magnetic states, and are extrapolated from a smearing of 0.1 eV to none. PBEsol, RPBE and optB86b-vdW gave single points on the coarse mesh, with spin only where r²SCAN has moments and with those structures stretched to each one's own lattice, and take r²SCAN's correction for the mesh.", "search": "The potential found 17 forms and tried 64 paths between them. r²SCAN then made 23 relaxations, screened the saddles that could matter by single points, and made 14 climbing-image elastic bands, from bent starts. No saddle's vibrations were calculated. The search allows one vacancy, within 5.4 Å of the guest, and at most one host atom on a wrong site, so it leaves out clusters of vacancies. This is diffusion through the perfect lattice, while in a real film grain boundaries are often much faster.", "definitions": "The migration barrier is the highest saddle of the lowest path found on which the guest can travel without end, over the defect's lowest form. The pair has to travel as a whole, so the vacancy must also get round the guest, or leave it and come back. A binding energy is positive where the two attract. The activation energies are the highest saddle over the lone guest on its site, with and without the cost of making the vacancy, and hold at low temperature while few guests are paired. But where a vacancy costs less than the binding energy, most guests on these sites are paired in equilibrium, so the one with equilibrium vacancies counts from the pair, and equals the migration barrier. Clusters aren't allowed for. A guest that prefers another sort of site has to pay that difference too. A removed host atom goes to a reservoir at either of two limits. Each is where the host meets that pure element (face-centred cubic Pt; face-centred cubic Al) or, if that comes first, where the other element's vacancies cost nothing. Each method has its own limits, which are named as in r²SCAN. These are outer bounds, which ignore antisites, the host's other compounds and any that the guest would form. A relaxation volume is by how much the defect would swell a free crystal, and directions are on the conventional cell's three axes.", "known_errors": "Against measurements, the main method's activation energies with equilibrium vacancies, taken at a pure element's chemical potential or midway between the two and not at these records' narrower limits, were 51% off on average (2.25 eV, and at worst 101% too high, for Mo in MoSi₂) for 10 cases in TiC, ZrC, NbC, NiAl, MoSi₂, TiSi₂, CoSi₂ and TiN, and 9 were too high. That misses our mark for the values. The other functionals erred alike. The cell's size and the search's limits explain a part. The rest, which wasn't tested, is probably that real samples are off stoichiometry, and diffuse by clusters of defects or along boundaries. So diffusion in a real film may be many decades faster. The barrier wasn't checked apart from the other terms. In tests, a final mesh 1.6 times as dense moved 9 barriers by 0.01 eV on average (0.4% of their size, and 0.03 eV at most), and 21 vacancies' formation energies by 0.03 eV on average (1.4% of their size, and 0.13 eV at most). Cells of twice the size moved 14 barriers by 0.09 eV on average (3.0% of their size, and 0.39 eV at most), and 12 vacancies' formation energies by 0.07 eV on average (2.3% of their size, and 0.29 eV at most). VASP in our DFT code's place moved 7 barriers by 0.01 eV on average (0.3% of their size, and 0.02 eV at most), and 4 vacancies' formation energies by 0.01 eV on average (0.3% of their size, and 0.02 eV at most). The search can miss a lower path or form. Of 53 routes that a test searched again, twice as hard and with other potentials, 4 ended with a saddle or a resting form over 0.1 eV lower, and 2 with one that much higher, by up to 23% of the barrier. Binding energies are less sure in proportion. The denser mesh moved 7 of them by 0.03 eV on average (9% of their size, and 0.06 eV at most), and the larger cells moved 10 by 0.04 eV (10%, and 0.14 eV at most).", "host": {"name": "PtAl₂", "structure": "fluorite", "space_group": "Fm-3m (225)", "r²SCAN lattice constants, Å": [5.906, 5.906, 5.906], "r²SCAN bulk modulus, GPa": 141, "supercell": "96 sites, at least 11.81 Å from their images", "formation energy, eV per atom": {"r²SCAN": -0.97, "PBEsol": -0.87, "RPBE": -0.88, "optB86b-vdW": -0.88}, "r²SCAN mean Bader charges, e": {"Pt": -4.03, "Al": 2.02}, "r²SCAN chemical potentials, in eV from the pure elements'": {"Pt-rich": {"Pt": 0.0, "Al": -1.45}, "Al-rich": {"Pt": -2.9, "Al": 0.0}}}, "values": {"migration barrier, eV": {"r²SCAN": 1.46, "PBEsol": 1.55, "RPBE": 1.51, "optB86b-vdW": 1.49}, "vacancy's formation energy, eV": {"against pure Al": {"r²SCAN": 2.47, "PBEsol": 2.51, "RPBE": 2.12, "optB86b-vdW": 2.34}, "Pt-rich": {"r²SCAN": 1.02, "PBEsol": 1.21, "RPBE": 0.8, "optB86b-vdW": 1.01}, "Al-rich": {"r²SCAN": 2.47, "PBEsol": 2.51, "RPBE": 2.12, "optB86b-vdW": 2.34}}, "activation energy with equilibrium vacancies, eV": {"Pt-rich": {"r²SCAN": 2.33, "PBEsol": 2.64, "RPBE": 2.1, "optB86b-vdW": 2.38}, "Al-rich": {"r²SCAN": 3.78, "PBEsol": 3.94, "RPBE": 3.42, "optB86b-vdW": 3.7}}, "binding energy of the lowest pair, eV": {"r²SCAN": 0.16, "PBEsol": 0.12, "RPBE": 0.22, "optB86b-vdW": 0.12}, "activation energy at a fixed concentration of vacancies, eV": {"r²SCAN": 1.31, "PBEsol": 1.43, "RPBE": 1.29, "optB86b-vdW": 1.36}, "r²SCAN binding energy of a pair 5.11 Å apart, partly with the quicker settings, eV": 0.0, "the path's highest hop that moves the guest": {"in which": "the guest moves 2.29 Å", "its top over the lowest pair, eV": {"r²SCAN": 1.46, "PBEsol": 1.55, "RPBE": 1.51, "optB86b-vdW": 1.49}}, "directions": "That barrier is for travel in all three dimensions.", "agreement": "r²SCAN, PBEsol, RPBE and optB86b-vdW put the migration barrier from 1.46 to 1.55 eV, a spread of 6% of r²SCAN's value."}, "rates": {"about": "Each is log₁₀ of a rate in s⁻¹, as ν exp(−E/kT) with that functional's energy. ν is 3.7 THz, the frequency in a sine-shaped well of the limiting hop's r²SCAN height, length and mass. That leaves out the entropy and the number of equivalent hops, which can add two or more decades, and an error of 0.1 eV is 0.75 decades at 400 °C.", "one pair's passages over the highest saddle": {"100 °C": {"r²SCAN": -7.2, "PBEsol": -8.4, "RPBE": -7.8, "optB86b-vdW": -7.5}, "400 °C": {"r²SCAN": 1.6, "PBEsol": 1.0, "RPBE": 1.3, "optB86b-vdW": 1.5}, "800 °C": {"r²SCAN": 5.7, "PBEsol": 5.3, "RPBE": 5.5, "optB86b-vdW": 5.6}}}, "the lowest form, in r²SCAN": {"form": "The guest lies off the sites, 2.46 Å from the nearest. Empty sites: Al (2.5 Å from the guest), Al (6.3 Å from the guest).", "guest's nearest atoms' distances, Å": {"Al": [2.61, 2.61, 2.61, 2.64, 2.64, 2.64, 2.69], "Pt": [2.87, 2.88, 2.89, 3.02, 3.03, 3.03]}, "guest's Bader charge, e": -0.63, "guest's Bader volume, Å³": 19.1, "guest's moment, μB": 0.0, "relaxation volume, Å³": -5.7, "atoms around the guest (x y z from it, Å)": "Al 1.56 -1.49 1.47; Al -1.49 1.56 1.47; Al -1.47 -1.47 -1.58; Al 1.57 1.57 1.42; Al 1.56 -1.45 -1.57; Al -1.45 1.56 -1.57; Al 1.56 1.56 -1.55; Pt 0.04 0.04 2.87; Pt 0.02 -2.88 -0.03; Pt -2.88 0.02 -0.03; Pt 0.05 0.05 -3.02; Pt 3.02 0.02 -0.05; Pt 0.02 3.03 -0.05"}, "the highest saddle, in r²SCAN": {"on a hop in which": "the guest moves 2.29 Å", "guest's nearest atoms' distances, Å": {"Pt": [2.53, 2.54, 2.65], "Al": [2.76, 2.77, 3.21, 3.23]}, "guest's Bader charge, e": 0.68, "guest's Bader volume, Å³": 19.6, "guest's moment, μB": 2.01, "relaxation volume, Å³": -1.1, "guest's moment in the other methods, μB": {"PBEsol": 0.56, "RPBE": 1.5, "optB86b-vdW": 0.75}, "atoms around the guest (x y z from it, Å)": "Pt -2.19 -0.64 1.11; Pt 1.12 -0.64 -2.19; Pt 0.97 2.28 0.95; Al -0.55 0.91 2.55; Al 2.56 0.90 -0.56; Al -0.50 -2.05 2.42; Al 2.44 -2.05 -0.51; Al -3.40 0.87 -0.49"}, "path": {"about": "Energies here are r²SCAN's with the quicker settings, over form A, which is the lowest with the final ones. These hops can be repeated without end, and each round advances the guest by 2.09 Å along [0 1 -1] on average.", "forms": {"A": {"energy, eV": 0.0, "form": "The guest lies off the sites, 2.46 Å from the nearest. Empty sites: Al (2.5 Å from the guest), Al (6.3 Å from the guest)."}, "B": {"energy, eV": 0.01, "form": "The guest lies off the sites, 2.44 Å from the nearest. Empty sites: Al (2.4 Å from the guest), Al (6.4 Å from the guest)."}, "C": {"energy, eV": 0.09, "form": "The guest lies off the sites, 2.43 Å from the nearest. Empty sites: Al (2.4 Å from the guest), Al (4.8 Å from the guest)."}, "D": {"energy, eV": 0.15, "form": "The guest lies off the sites, 2.43 Å from the nearest. Empty sites: Al (2.4 Å from the guest), Al (4.9 Å from the guest)."}, "E": {"energy, eV": 0.06, "form": "The guest lies off the sites, 2.33 Å from the nearest. Empty sites: Al (2.3 Å from the guest), Al (2.3 Å from the guest)."}, "F": {"energy, eV": 0.25, "form": "The guest is on a site of Al, 0.06 Å from its centre. Empty site: Al (2.9 Å from the guest)."}}, "hops": [{"from": "A", "to": "B", "in which": "an atom of Al moves 3.0 Å", "top, eV": 0.94}, {"from": "B", "to": "C", "in which": "an atom of Al moves 2.95 Å", "top, eV": 1.12}, {"from": "C", "to": "D", "in which": "an atom of Al moves 2.81 Å", "top, eV": 0.95}, {"from": "D", "to": "C", "in which": "an atom of Al moves 2.81 Å", "top, eV": 0.95}, {"from": "C", "to": "E", "in which": "an atom of Al moves 2.82 Å", "top, eV": 1.01}, {"from": "E", "to": "F", "in which": "the guest moves 2.29 Å", "top, eV": 1.52}, {"from": "F", "to": "E", "in which": "the guest moves 2.29 Å", "top, eV": 1.52}, {"from": "E", "to": "C", "in which": "an atom of Al moves 2.82 Å", "top, eV": 1.01}, {"from": "C", "to": "B", "in which": "an atom of Al moves 2.95 Å", "top, eV": 1.12}, {"from": "B", "to": "A", "in which": "an atom of Al moves 3.0 Å", "top, eV": 0.94}]}, "run_times": ["r²SCAN relaxation of the perfect supercell, in our DFT code (96 atoms): 54 s on 16 vCPUs (Intel Xeon).", "r²SCAN single points at the full cutoff, on the fine mesh with a search for lower electronic states, and on the coarse mesh, in our DFT code, 6 runs (95 to 96 atoms): 27 to 43 s each on one H100.", "single points in PBEsol, RPBE, optB86b-vdW, in our DFT code, 4 runs (95 to 96 atoms): 12 to 36 s each on one H100.", "relaxations of a reference crystal or molecule in each functional, in our DFT code, 8 runs (1 to 3 atoms): 6 to 16 s each on 8 vCPUs (AMD EPYC, Intel Xeon).", "a search for forms and paths with the learned potential PET-OMat-S 1.0, which only proposes structures (95 atoms): 649 s on 8 vCPUs (Intel Xeon).", "a stretch of the search for the lowest path, which is many r²SCAN relaxations and elastic bands, in our DFT code (95 atoms): 639 s on one H100.", "a search for single sites' forms with the learned potential PET-OMat-S 1.0, which only proposes structures, 2 runs (95 to 96 atoms): 55 to 190 s each on 4 vCPUs (AMD EPYC, Intel Xeon).", "r²SCAN relaxations of one site, in our DFT code, 2 runs (95 to 96 atoms): 23 to 100 s each on 8 vCPUs (AMD EPYC)."]}